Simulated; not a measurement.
{"formula": "Fe2Pd8In", "space_group": "C2/m", "property": "plasma frequency and Fermi velocity", "method": {"name": "r²SCAN", "program": "The DFT code and BoltzTraP2 26.3.1", "known_error": "In our tests on 28 metals, its plasma frequencies missed the measured ones by 13% in the median and were mostly too high, most of all in the magnets Fe and FeSn, at 1.7 and 2.6 times the measured."}, "notes": ["BoltzTraP2 interpolated the bands from 2740 irreducible k-points. The sums over the Fermi surface are at 300 K, without spin–orbit coupling. The plasma frequency is Drude's, unscreened. All electrons are taken to have one mean free path λ, which isn't calculated. Correlations that make electrons heavier are left out.", "These are the figures of the magnetic order that is given, and can change much with that order.", "The remaining notes are on the crystal's structure and ground state.", "r²SCAN puts the magnetic metals Cr, Fe and Co too low in energy beside many of their compounds, so one that has been made can seem unstable, most of all where that element is among its competing phases.", "r²SCAN can give a metal moments that are too large, or that the real one lacks, and can choose the wrong order."], "structure": {"cell": {"a": 13.893, "b": 3.984, "c": 6.201, "beta": 106.38}, "sites": [["Fe", "4i", 0.2768, 0, 0.3479], ["Pd", "4i", 0.1018, 0, 0.4677], ["Pd", "4i", 0.1821, 0, 0.921], ["Pd", "4i", 0.3506, 0, 0.7889], ["Pd", "4i", 0.4548, 0, 0.2728], ["In", "2a", 0, 0, 0]], "relaxed_in": "r²SCAN", "starting_structure": "a calculated one from the Alexandria database"}, "values": {"plasma_frequency_eV": 4.23, "rms_fermi_velocity_1e5_m_per_s": 4.41, "resistivity_times_mean_free_path_1e-16_ohm_m2": 15.5, "lowest_plasma_frequency_eV": 3.77, "highest_plasma_frequency_eV": 4.53, "resistivity_times_mean_free_path_along_best_axis_1e-16_ohm_m2": 14.8, "resistivity_times_mean_free_path_along_worst_axis_1e-16_ohm_m2": 16.0, "spin_polarisation_of_current_percent": 60}, "ground_state": {"method": "r²SCAN", "program": "dft", "energy_above_hull_meV_per_atom": 21, "magnetic_order": "ferromagnetic"}, "notes_on_the_results": {"notes": ["The plasma frequency is 4.53 eV at 25° from c, 4.36 at 16° from [101] and 3.77 along b, with a root mean square of 4.23.", "The resistivity times λ is 14.8 × 10⁻¹⁶ Ω m² at 25° from [10−1], 15.6 at 18° from [101] and 16.0 along b, with a harmonic mean of 15.5.", "The mean plasma frequency is 3.78 eV for the majority spin and 1.90 eV for the minority spin, which add in squares. In these sums the two spins have 0.14 and 0.38 states per eV and atom, with root-mean-square velocities of 7.57 and 2.32 × 10⁵ m/s. With one relaxation time, the current's spin polarisation is 60%, in favour of the majority spin."]}, "run_times": {"this_property": ["r²SCAN single point with band energies, 17 runs (11 atoms, 640 k-points, spin-polarised): from 39 s (bands at 315 k-points) to 2.1 min (bands at 320 k-points) on 16 vCPUs (AMD EPYC), summing to 15 min.", "BoltzTraP2, band interpolation and Boltzmann transport, 4 runs (11 atoms, 13 bands): from 14 s (384 irreducible k-points) to 50 s (2,740 irreducible k-points) on 4 vCPUs (AMD EPYC), summing to 1.7 min.", "Together these used 4.1 vCPU-hours."]}}